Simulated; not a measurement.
{"formula": "MnAs2", "space_group": "Pnnm", "property": "plasma frequency and Fermi velocity", "method": {"name": "r²SCAN", "program": "The DFT code and BoltzTraP2 26.3.1", "known_error": "In our tests on 28 metals, its plasma frequencies missed the measured ones by 13% in the median and were mostly too high, most of all in the magnets Fe and FeSn, at 1.7 and 2.6 times the measured."}, "notes": ["BoltzTraP2 interpolated the bands from 1955 irreducible k-points. The sums over the Fermi surface are at 300 K, without spin–orbit coupling. The plasma frequency is Drude's, unscreened. All electrons are taken to have one mean free path λ, which isn't calculated. Correlations that make electrons heavier are left out.", "These are the figures of the magnetic order that is given, and can change much with that order.", "The remaining notes are on the crystal's structure and ground state.", "r²SCAN can give a metal moments that are too large, or that the real one lacks, and can choose the wrong order.", "r²SCAN's large moments on Mn made several metals' volumes over 5% too large in our tests."], "caution": "The crystal's structure or ground state is in some doubt; see the notes after the results.", "values": {"plasma_frequency_eV": 3.46, "rms_fermi_velocity_1e5_m_per_s": 5.18, "resistivity_times_mean_free_path_1e-16_ohm_m2": 22.4, "lowest_plasma_frequency_eV": 2.62, "highest_plasma_frequency_eV": 4.45, "resistivity_times_mean_free_path_along_best_axis_1e-16_ohm_m2": 15.1, "resistivity_times_mean_free_path_along_worst_axis_1e-16_ohm_m2": 32.4}, "structure": {"cell": {"a": 5.108, "b": 6.181, "c": 3.516}, "sites": [["Mn", "2a", 0, 0, 0], ["As", "4g", 0.1834, 0.3756, 0]], "relaxed_in": "r²SCAN", "starting_structure": "a calculated one from the Open Quantum Materials Database"}, "ground_state": {"method": "r²SCAN", "program": "dft", "energy_above_hull_meV_per_atom": 21, "magnetic_order": "antiferromagnetic"}, "notes_on_the_results": {"notes": ["The plasma frequency is 4.45 eV along c, 3.04 along b and 2.62 along a, with a root mean square of 3.46. On their own k-mesh, these sums have 0.32 states per eV and atom at the Fermi level.", "The resistivity times λ is 15.1 × 10⁻¹⁶ Ω m² along c, 27.2 along b and 32.4 along a, with a harmonic mean of 22.4.", "The remaining notes are on the crystal's structure and ground state.", "The crystal's relaxation moved far from the starting structure.", "In its magnetic order, a distortion strains the crystal by up to 0.3%, which is averaged out in the structure that is given."]}, "run_times": {"this_property": ["r²SCAN single point with band energies, 10 runs (12 atoms, 480 k-points, spin-polarised): from 36 s (bands at 99 k-points) to 84 s (bands at 652 k-points) on 16 vCPUs (AMD EPYC), summing to 9.8 min.", "BoltzTraP2, band interpolation and Boltzmann transport, 4 runs (12 atoms, 14 bands): from 4 s (99 irreducible k-points) to 19 s (1,955 irreducible k-points) on 4 vCPUs (Intel Xeon), summing to 37 s.", "Together these used 2.7 vCPU-hours."]}}